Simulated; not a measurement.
{"formula": "Rb3SeF7", "space_group": "P4/mbm", "property": "electric field gradients and quadrupole couplings", "method": {"name": "r²SCAN", "program": "dft", "known_error": "In our tests on 74 crystals, 83 quadrupole couplings of various elements lay typically 10% from the measured ones, and within 25% four times in five, though small ones can be far off."}, "notes": ["The gradients are for atoms at rest. Vzz is the tensor's principal value of largest size. A coupling is the size of eQVzz/h, for the isotope's tabulated quadrupole moment Q (Stone, IAEA, INDC(NDS)-0833, 2021). A site's number counts its element's sites in the structure's order.", "The remaining notes are on the crystal's structure and ground state.", "The gap of a halide in r²SCAN is typically 25 to 35% too narrow, by our tests."], "values": {"sites": {"Rb1": {"Vzz_1e21_V_per_m2": -2.73, "asymmetry": 0.0, "Vzz_axis": "along c (towards a neighbouring F)", "isotope": "87Rb", "quadrupole_coupling_size_MHz": 8.8, "highest_NQR_line_MHz": 4.4}, "Rb2": {"Vzz_1e21_V_per_m2": 1.2, "asymmetry": 0.17, "Vzz_axis": "along c (towards a neighbouring F)", "isotope": "87Rb", "quadrupole_coupling_size_MHz": 3.87, "highest_NQR_line_MHz": 1.94}, "Se": {"Vzz_1e21_V_per_m2": -0.86, "asymmetry": 0.6}, "F1": {"Vzz_1e21_V_per_m2": 0.5, "asymmetry": 0.0}, "F2": {"Vzz_1e21_V_per_m2": 11.9, "asymmetry": 0.07}, "F3": {"Vzz_1e21_V_per_m2": 12.7, "asymmetry": 0.09}}}, "structure": {"cell": {"a": 8.152, "c": 6.015}, "sites": [["Rb", "2a", 0, 0, 0], ["Rb", "4h", 0.1884, 0.6884, 0.5], ["Se", "2d", 0, 0.5, 0], ["F", "2b", 0, 0, 0.5], ["F", "4g", 0.1684, 0.6684, 0], ["F", "8k", 0.3843, 0.8843, 0.2345]], "relaxed_in": "r²SCAN", "starting_structure": "a calculated one from the Alexandria database"}, "ground_state": {"method": "r²SCAN", "program": "dft", "energy_above_hull_meV_per_atom": 14, "magnetic_order": "none"}, "run_times": {"this_property": ["r²SCAN single point with electric field gradients (22 atoms, 96 k-points): 23 s on 4 vCPUs (Intel Xeon)."]}}